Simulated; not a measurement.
{"formula": "RbAgIBr6", "space_group": "Imm2", "property": "magnetic ground state among collinear orders", "method": {"name": "r²SCAN+rVV10", "program": "dft", "known_error": "On insulators without a U in our tests, it told rightly whether a magnet has a net moment or is an antiferromagnet in 124 of 135, missed measured ordered moments by 0.4 μB on average, and gave an order to 9 of 22 that really have none. Its competing phases and elements may have used any of our builds. Put on one zero, their energies agreed within 0.13 meV per atom in nine of ten, but about one magnetic run in fifty ended in another state."}, "notes": ["The moments are spins alone, and a site's is that within a sphere whose radius is about 0.4 of its atom's shortest bond.", "A label such as Br3 counts that element's sites, in the structure's order.", "The values with spin–orbit coupling rest on a further run, with no atom moved and the spins started along c. All the others leave it out."], "caution": "Some of these results are doubtful; see the notes after them.", "values": {"magnetic_order": "antiferromagnetic", "kind_of_order_is_decided_in_this_method": false, "net_moment_μB_per_formula_unit": 0.0, "site_moments_μB": {"Ag": [0.27, -0.27], "Br3": [0.16, -0.16], "Br2": [0.07, -0.07]}, "with_spin_orbit": {"sizes_of_spin_moments_μB": {"Ag": 0.27, "Br": {"from": 0.0, "to": 0.16}}}, "without_it_on_the_same_k_points": {"sizes_of_spin_moments_μB": {"Ag": 0.27, "Br": {"from": 0.0, "to": 0.16}}}, "list_of_orders": [{"order": "the ground state's order (spins opposed in none of the Ag–Ag pairs at 4.40 Å and all at 8.72 Å)", "energy_meV_per_magnetic_atom": -13.2}, {"order": "spins opposed in none of the Ag–Ag pairs at 4.40 Å and half at 8.72 Å", "energy_meV_per_magnetic_atom": -8.9}, {"order": "spins opposed in all of the Ag–Ag pairs at 4.40 Å and half at 8.72 Å", "energy_meV_per_magnetic_atom": -7.8}, {"order": "parallel spins", "energy_meV_per_magnetic_atom": 0}]}, "structure": {"cell": {"a": 4.392, "b": 12.311, "c": 11.52}, "sites": [["Rb", "2a", 0, 0, 0], ["Ag", "2b", 0, 0.5, 0.1855], ["I", "2b", 0, 0.5, 0.8392], ["Br", "4d", 0, 0.3483, 0.6776], ["Br", "4d", 0, 0.3509, 0.0212], ["Br", "4d", 0, 0.3529, 0.3388]], "relaxed_in": "r²SCAN+rVV10", "starting_structure": "a calculated one from the Alexandria database"}, "ground_state": {"method": "r²SCAN+rVV10", "program": "dft", "energy_above_hull_meV_per_atom": 78}, "notes_on_the_results": {"notes": ["Its opposed spins lie so far apart that its lead over parallel ones probably comes from another filling of the orbitals, and not from their coupling, so the kind of order isn't decided.", "By their coarse meshes of k-points, the list's energies can be several meV off.", "The crystal's relaxation began in space group C2 with 9 atoms in the primitive cell, and ended within 0.03 Å of the higher symmetry of space group Imm2.", "Spins are parallel out to 4.39 Å, and opposed in all of the Ag–Ag pairs at 8.71 Å and in none at 8.78 Å. The spins form alternating (010) layers, 6.2 Å apart.", "This is the lowest state found from nine collinear starts. The list's distances and energies, per Ag, are from rougher runs with fewer k-points, on the structure relaxed from parallel spins. With the two compared states relaxed and with the full k-points, this state lies 13.8 meV per Ag below parallel spins. The list leaves out the state without moments, which lies at +68. In the list, the state at 0 is a metal.", "In r²SCAN+rVV10, a gap as narrow as this crystal's is often half the real one, or less."]}}